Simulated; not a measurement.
{"formula": "LaAlO3", "space_group": "R-3c", "property": "a dopant's or impurity's charge states, levels and formation energy", "of": {"defect": "interstitial As"}, "series": ["Guests between the atoms in LaAlO3 (R-3c)", "As between the atoms in different crystals"], "results": {"r²SCAN": {"method": {"name": "r²SCAN supercell at one k-point, searched from several starting structures in PBEsol, corrected for its size, and set against HSE06's band edges, with the energies of the states that are stable or nearly so from a larger supercell of 200 atoms", "program": "VASP 6.6.1 for the supercells and the alignment of the band edges, and our DFT code for the host's permittivities, gap in HSE06 and competing phases, with our own scripts for the search, the relaxations and the size correction", "known_error": "As it's run here, against 10 measured levels of interstitials (all in Si or Ge), this method was 0.08 eV off on average, or 7% of the gap (18% at worst), where guessing mid-gap is 27% off. Any that it didn't find in the gap (2) count as at its edge. That passed our mark. The tests of the method as it's run here weren't blind: the calculation, and our rules for which values count, were refined after results on those cases had been seen, though nothing was fitted to them. Formation energies were checked only for 8 interstitial 3d metals in Si, and were 0.43 eV (16%) from measured ones on average, and mostly too low.", "formation_energies": "They are VASP's, all raised by 0.01 eV, which is our DFT code's difference from it on single points at a charge of +1, each with its own elements. That is because VASP's PAW files here are lighter. At a charge of +5 the shifted energy still lies about 0.19 eV above our DFT code's."}, "values": {"host_band_gap_in_HSE06_eV": 5.32, "stable_charges": [5, 3, 1, -1, -3], "transition_levels": [{"charges": "+5/+3", "above_valence_band_eV": 1.6, "below_conduction_band_eV": 3.72}, {"charges": "+3/+1", "above_valence_band_eV": 2.45, "below_conduction_band_eV": 2.87}, {"charges": "+1/-1", "above_valence_band_eV": 3.95, "below_conduction_band_eV": 1.36}, {"charges": "-1/-3", "above_valence_band_eV": 4.29, "below_conduction_band_eV": 1.03}], "formation_energy_with_fermi_level_at_valence_band_top_eV": {"+5": -2.09, "+3": 1.11, "+2": 3.67, "+1": 6.01, "-1": 13.92, "-2": 18.68, "-3": 22.51}, "formation_energy_with_fermi_level_in_mid_gap_eV": 8.67, "growth_for_these_energies": {"favours_the_defect": "most", "chemical_potentials_from_elements_at_0_K_eV": {"As": 0.0}, "in_equilibrium_with": ["elemental As"]}, "capture_of_a_carrier": {"charge_before": 3, "captures": "electron", "zero_phonon_line_eV": 2.77, "relaxation_energy_eV": 1.62, "mean_phonon_energy_meV": 56, "huang_rhys_factor": 29.0, "classical_barrier_to_nonradiative_capture_eV": 0.2, "emission_peak_if_radiative_eV": 1.15, "emission_width_at_300_K_eV": 0.8}}, "bader_charges": {"method": "Bader's partition of r²SCAN's density in our DFT code, on VASP's structures and spins, in units of e. They are usually much smaller than formal charges.", "by_the_cell's_charge": {"+5": {"guest": 2.87, "nearest_neighbours": [{"element": "O", "count": 6, "in_the_perfect_crystal": -1.58}]}, "+3": {"guest": 1.75, "nearest_neighbours": [{"element": "O", "count": 4, "mean_charge": -1.46, "in_the_perfect_crystal": -1.58}]}, "+1": {"guest": 0.77, "nearest_neighbours": [{"element": "O", "count": 4, "mean_charge": -1.5, "in_the_perfect_crystal": -1.58}]}, "−1": {"guest": -0.57, "nearest_neighbours": [{"element": "Al", "count": 1, "mean_charge": 2.56, "in_the_perfect_crystal": 2.6}, {"element": "O", "count": 1, "mean_charge": -1.36, "in_the_perfect_crystal": -1.58}]}, "−3": {"guest": -1.68, "nearest_neighbours": [{"element": "La", "count": 4, "mean_charge": 1.98, "in_the_perfect_crystal": 2.15}, {"element": "Al", "count": 2, "mean_charge": 2.56, "in_the_perfect_crystal": 2.6}]}}}, "second_code": {"method": "Our DFT code repeated the stable states in r²SCAN as single points on VASP's structures and spins, with its own PAW files and its own energies of the elements. It then searched each for a lower electronic state, with the spin free and the atoms held. The structures, the band edges, any change in a larger supercell and any hydrogen-like estimate are taken from the first calculation, so those aren't checked.", "levels_above_valence_band": {"(+5/+3)": {"VASP_eV": 1.6, "dft_eV": 1.65, "difference_as_percent_of_the_gap": 0.9}, "(+3/+1)": {"VASP_eV": 2.45, "dft_eV": 2.5, "difference_as_percent_of_the_gap": 0.9}, "(+1/−1)": {"VASP_eV": 3.95, "dft_eV": 3.93, "difference_as_percent_of_the_gap": -0.4}, "(−1/−3)": {"VASP_eV": 4.29, "dft_eV": 4.27, "difference_as_percent_of_the_gap": -0.3}}, "formation_energy_from_the_elements_in_mid_gap": {"VASP_eV": 8.66, "dft_eV": 8.67, "difference_as_percent": 0.1}, "search_by_charge": {"+5": "It found no state more than 0.05 eV lower.", "+3": "It found no state more than 0.05 eV lower.", "+1": "It found no state more than 0.05 eV lower.", "−1": "It found no state more than 0.05 eV lower.", "−3": "It found no state more than 0.05 eV lower."}}, "g0w0": {"method": "Our DFT code ran G₀W₀ from r²SCAN, without spin–orbit coupling, on the host's own cell, with a k-mesh of 3×3×3, and on the defect's closed shells, with the supercell's 80 sites and one k-point. A closed shell's quasiparticle gives the level with the atoms held, and our own code corrects that for the cell's size, taking its charge as a point. VASP's energy of the relaxation that follows is added where an electron leaves, and subtracted where one arrives. A level that takes several electrons at once is the mean of its steps. These levels weren't converged in the cell's size or checked against measurements, and a d or f level can depend strongly on the functional from which G₀W₀ starts.", "host's_gap_eV": 5.89, "levels": {"(+5/+3)": {"r²SCAN's_level_as_percent_of_HSE06's_gap": 30, "G₀W₀'s_level_above_its_valence_band_eV": 1.69, "as_percent_of_its_gap": 29, "steps": [{"from_charge": 5, "to_charge": 4, "G₀W₀'s_level_with_the_atoms_held_eV": 5.38, "r²SCAN's_relaxation_energy_eV": 2.19, "change_in_a_larger_supercell_eV": -0.16, "doubt": "The guest has a host atom's site at a charge of +5 but not at +4, so this relaxation energy includes that rearrangement."}, {"from_charge": 3, "to_charge": 4, "G₀W₀'s_level_with_the_atoms_held_eV": -0.22, "r²SCAN's_relaxation_energy_eV": 0.52, "change_in_a_larger_supercell_eV": 0.04}]}, "(+3/+1)": {"r²SCAN's_level_as_percent_of_HSE06's_gap": 46, "G₀W₀'s_level_above_its_valence_band_eV": 2.69, "as_percent_of_its_gap": 46, "steps": [{"from_charge": 3, "to_charge": 2, "G₀W₀'s_level_with_the_atoms_held_eV": 4.47, "r²SCAN's_relaxation_energy_eV": 1.62, "change_in_a_larger_supercell_eV": 0.06}, {"from_charge": 1, "to_charge": 2, "G₀W₀'s_level_with_the_atoms_held_eV": 1.85, "r²SCAN's_relaxation_energy_eV": 0.72, "change_in_a_larger_supercell_eV": -0.11}]}}}}, "HSE06": {"method": {"name": "HSE06 supercell at one k-point, with the atoms relaxed from where r²SCAN left them after a search in PBEsol, and corrected for its size, with r²SCAN's changes of energy in a larger supercell of 200 atoms", "program": "Our DFT code, after the semilocal runs in VASP 6.6.1, with our own scripts for the search, the relaxations and the size correction", "known_error": "As it's run here, against 9 measured levels of interstitials (all in Si or Ge), this method was 0.13 eV off on average, or 12% of the gap (28% at worst), where guessing mid-gap is 26% off. Any that it didn't find in the gap (2) count as at its edge. That missed our pass mark, since it lacked over a fifth of the levels. It gave no value for 1 more. The tests of the method as it's run here weren't blind: the calculation, and our rules for which values count, were refined after results on those cases had been seen, though nothing was fitted to them."}, "values": {"host_band_gap_eV": 5.48, "stable_charges": [5, 3, 1, -1, -3], "transition_levels": [{"charges": "+5/+3", "above_valence_band_eV": 1.77, "below_conduction_band_eV": 3.71}, {"charges": "+3/+1", "above_valence_band_eV": 2.48, "below_conduction_band_eV": 3.0}, {"charges": "+1/-1", "above_valence_band_eV": 3.97, "below_conduction_band_eV": 1.51}, {"charges": "-1/-3", "above_valence_band_eV": 4.28, "below_conduction_band_eV": 1.2}]}}, "DD-RSH-CAM": {"method": {"name": "DD-RSH-CAM supercell at one k-point, with the atoms relaxed from where r²SCAN left them after a search in PBEsol, and corrected for its size, with r²SCAN's changes of energy in a larger supercell of 200 atoms", "program": "Our DFT code, after the semilocal runs in VASP 6.6.1, with our own scripts for the search, the relaxations and the size correction", "known_error": "As it's run here, against 9 measured levels of interstitials (all in Si or Ge), this method was 0.23 eV off on average, or 20% of the gap (54% at worst), and mostly too high, where guessing mid-gap is 26% off. Any that it didn't find in the gap (2) count as at its edge. That missed our pass mark, since it lacked over a fifth of the levels. It gave no value for 1 more. The tests of the method as it's run here weren't blind: the calculation, and our rules for which values count, were refined after results on those cases had been seen, though nothing was fitted to them."}, "values": {"host_band_gap_eV": 6.42, "stable_charges": [5, 3, 1, -1, -3], "transition_levels": [{"charges": "+5/+3", "above_valence_band_eV": 2.65, "below_conduction_band_eV": 3.77}, {"charges": "+3/+1", "above_valence_band_eV": 3.25, "below_conduction_band_eV": 3.17}, {"charges": "+1/-1", "above_valence_band_eV": 4.66, "below_conduction_band_eV": 1.76}, {"charges": "-1/-3", "above_valence_band_eV": 5.06, "below_conduction_band_eV": 1.36}]}}}, "formation_energy_from_the_elements_in_mid_gap": {"about": "The guest comes from its element at 0 K, and any atom that it replaces returns to its own, so no compound limits their chemical potentials. The Fermi level is in the middle of HSE06's gap, and each method has its own lowest charge there. The elements have r²SCAN's structures and magnetic orders in each method, but for weak moments and moves worth under 0.05 eV, and any change that r²SCAN found in a larger supercell is added in each. Unless it's noted otherwise, the r²SCAN and rev-vdW-DF2 values are VASP's, shifted by our DFT code's difference from it on single points in r²SCAN. The HSE06 value comes from the same code and supercells as its levels, with no dispersion forces. The rev-vdW-DF2 value comes from single points in VASP on r²SCAN's structures and spins, at each charge within 0.5 eV of the lowest in r²SCAN. HSE06's and rev-vdW-DF2's formation energies haven't been checked against measurements.", "r²SCAN": {"program": "VASP, shifted towards our DFT code", "charge": 1, "energy_eV": 8.67}, "HSE06": {"program": "our DFT code", "charge": 1, "energy_eV": 8.45, "by_charge_with_fermi_level_at_valence_band_top_eV": {"+5": -2.8, "+3": 0.74, "+1": 5.71, "−1": 13.64, "−3": 22.19}}, "rev-vdW-DF2": {"program": "VASP, shifted towards our DFT code", "charge": 1, "energy_eV": 8.36}, "agreement": {"on_the_sign": "they agree", "spread_eV": 0.31, "spread_as_percent_of_the_mean_size": 4}}, "explaining_quantities": {"about": "These are for the first supercell, and the charges that came out stable, except those whose energy is only an estimate. Each functional relaxes from the last one's structure, and stops once it's predicted to gain under 8 meV more (16 in r²SCAN, after its first step), so distances may be a few hundredths of an Å off its own minimum, or still the last one's. One k-point can split bonds that should be equal, by as much as 6% for a soft centre in a narrow gap, and so a splitting of that size doesn't show a real distortion. A guest's move off its site may be false too. Orbitals are Kohn–Sham ones at the supercell's one k-point, which misses the band edges, and count from that functional's own valence-band top with no correction for the cell's charge, so they aren't transition levels. The nearest atoms needn't all be bonded.", "host_band_edges_on_r²SCAN's_structure_with_the_mean_potentials_aligned": {"r²SCAN": {"valence_band_top_eV": 0.0, "conduction_band_bottom_eV": 4.39}, "HSE06": {"valence_band_top_eV": -0.78, "conduction_band_bottom_eV": 4.54}}, "host_static_permittivity_in_r²SCAN_principal_values": [26.1, 26.1, 29.2], "r²SCAN": {"moments_and_shares": "within VASP's atomic spheres", "by_charge": {"+5": {"nearest_atoms_Å": {"O": [1.75, 1.77, 1.77, 1.91, 1.92, 1.94]}, "largest_move_of_a_host_atom_Å": 2.26, "the_cell's_moment_μB": 0, "highest_filled_orbital": {"eV": -0.12, "percent_on_the_guest": 0}, "lowest_empty_orbital": {"eV": 4.16, "percent_on_the_guest": 34}}, "+3": {"nearest_atoms_Å": {"O": [1.84, 1.86, 1.88, 1.88]}, "largest_move_of_a_host_atom_Å": 0.99, "the_cell's_moment_μB": 0, "highest_filled_orbital": {"eV": 0.12, "percent_on_the_guest": 21}, "lowest_empty_orbital": {"eV": 3.13, "percent_on_the_guest": 26}}, "+1": {"nearest_atoms_Å": {"O": [2.04, 2.04, 2.04, 2.04]}, "largest_move_of_a_host_atom_Å": 0.7, "the_cell's_moment_μB": 0, "highest_filled_orbital": {"eV": 1.8, "percent_on_the_guest": 39}, "lowest_empty_orbital": {"eV": 4.68, "percent_on_the_guest": 2}}, "-1": {"nearest_atoms_Å": {"O": [1.82, 2.35], "Al": [2.16, 2.42]}, "largest_move_of_a_host_atom_Å": 1.58, "the_cell's_moment_μB": 0, "highest_filled_orbital": {"eV": 2.14, "percent_on_the_guest": 36}, "lowest_empty_orbital": {"eV": 4.79, "percent_on_the_guest": 0}}, "-3": {"nearest_atoms_Å": {"Al": [2.21, 2.21], "La": [2.68, 2.77]}, "largest_move_of_a_host_atom_Å": 2.86, "the_cell's_moment_μB": 0, "highest_filled_orbital": {"eV": 2.22, "percent_on_the_guest": 38}, "lowest_empty_orbital": {"eV": 4.81, "percent_on_the_guest": 0}}}}, "HSE06": {"moments_and_shares": "Hirshfeld's and Voronoi's, in our DFT code", "by_charge": {"+5": {"nearest_atoms_Å": {"O": [1.74, 1.77, 1.77, 1.9, 1.91, 1.91]}, "largest_move_of_a_host_atom_Å": 2.24, "the_cell's_moment_μB": 0, "highest_filled_orbital": {"eV": -0.11, "percent_on_the_guest": 0}, "lowest_empty_orbital": {"eV": 5.62, "percent_on_the_guest": 19}}, "+3": {"nearest_atoms_Å": {"O": [1.84, 1.84, 1.85, 1.88]}, "largest_move_of_a_host_atom_Å": 0.99, "the_cell's_moment_μB": 0, "highest_filled_orbital": {"eV": 0.32, "percent_on_the_guest": 25}, "lowest_empty_orbital": {"eV": 4.53}}, "+1": {"nearest_atoms_Å": {"O": [2.04, 2.04, 2.04, 2.04]}, "largest_move_of_a_host_atom_Å": 0.71, "the_cell's_moment_μB": 0, "highest_filled_orbital": {"eV": 2.08, "percent_on_the_guest": 44}, "lowest_empty_orbital": {"eV": 5.8, "percent_on_the_guest": 2}}, "-1": {"nearest_atoms_Å": {"O": [1.79, 2.36], "Al": [2.16, 2.41]}, "largest_move_of_a_host_atom_Å": 1.57, "the_cell's_moment_μB": 0, "highest_filled_orbital": {"eV": 2.41, "percent_on_the_guest": 38}, "lowest_empty_orbital": {"eV": 5.9, "percent_on_the_guest": 0}}, "-3": {"nearest_atoms_Å": {"Al": [2.22, 2.22], "La": [2.67, 2.76]}, "largest_move_of_a_host_atom_Å": 2.88, "the_cell's_moment_μB": 0, "highest_filled_orbital": {"eV": 2.53, "percent_on_the_guest": 48}, "lowest_empty_orbital": {"eV": 5.87, "percent_on_the_guest": 1}}}}, "DD-RSH-CAM": {"moments_and_shares": "Hirshfeld's and Voronoi's, in our DFT code", "by_charge": {"+5": {"nearest_atoms_Å": {"O": [1.74, 1.76, 1.76, 1.88, 1.88, 1.9]}, "largest_move_of_a_host_atom_Å": 2.22, "the_cell's_moment_μB": 0, "highest_filled_orbital": {"eV": -0.13, "percent_on_the_guest": 0}, "lowest_empty_orbital": {"eV": 6.8, "percent_on_the_guest": 1}}, "+3": {"nearest_atoms_Å": {"O": [1.82, 1.83, 1.84, 1.85]}, "largest_move_of_a_host_atom_Å": 0.99, "the_cell's_moment_μB": 0, "highest_filled_orbital": {"eV": 0.56, "percent_on_the_guest": 30}, "lowest_empty_orbital": {"eV": 5.75, "percent_on_the_guest": 20}}, "+1": {"nearest_atoms_Å": {"O": [2.03, 2.03, 2.04, 2.04]}, "largest_move_of_a_host_atom_Å": 0.72, "the_cell's_moment_μB": 0, "highest_filled_orbital": {"eV": 2.38, "percent_on_the_guest": 45}, "lowest_empty_orbital": {"eV": 6.85, "percent_on_the_guest": 2}}, "-1": {"nearest_atoms_Å": {"O": [1.78, 2.37], "Al": [2.17, 2.43]}, "largest_move_of_a_host_atom_Å": 1.54, "the_cell's_moment_μB": 0, "highest_filled_orbital": {"eV": 2.7, "percent_on_the_guest": 40}, "lowest_empty_orbital": {"eV": 6.94, "percent_on_the_guest": 0}}, "-3": {"nearest_atoms_Å": {"Al": [2.22, 2.22], "La": [2.68, 2.78]}, "largest_move_of_a_host_atom_Å": 2.86, "the_cell's_moment_μB": 0, "highest_filled_orbital": {"eV": 2.88, "percent_on_the_guest": 50}, "lowest_empty_orbital": {"eV": 6.89, "percent_on_the_guest": 1}}}}}, "structure": {"host": {"relaxed_in": "r²SCAN", "relaxed_by": "our DFT code", "cell": {"a": 5.369, "c": 13.111}, "sites": [["La", "6a", 0, 0, 0.25], ["Al", "6b", 0, 0, 0], ["O", "18e", 0.47, 0, 0.25]], "starting_structure": "a measured one from the Crystallography Open Database"}, "defect_in_r²SCAN": {"supercell_vectors_Å": [[-5.369, 3.1, 8.74], [-5.369, -3.1, -8.74], [0.0, -6.199, 8.74]], "the_16_nearest_atoms_from_the_guest_by_charge_Å": {"+5": [["O", 1.44, -0.25, 0.97], ["O", -1.1, -0.7, 1.21], ["O", 0.23, -1.48, -0.96], ["O", 0.82, 1.1, -1.32], ["O", -1.56, 0.34, -1.07], ["O", -0.37, 1.8, 0.6], ["Al", -0.96, 1.9, -1.22], ["La", 0.05, -3.03, 1.1], ["La", 0.0, 0.19, 3.3], ["La", 2.75, -1.4, -1.19], ["La", -2.86, -1.5, -1.22], ["La", 2.77, 1.83, 1.04], ["La", 0.0, 0.07, -3.52], ["La", -2.87, 1.71, 1.15], ["Al", 2.69, -1.36, 2.12], ["Al", 0.01, -2.96, -2.27]], "+3": [["O", -1.69, -0.45, 0.58], ["O", -0.41, 1.71, 0.62], ["O", 0.95, 0.92, -1.34], ["O", -0.33, -1.25, -1.37], ["La", 1.83, -1.03, 1.4], ["La", -1.86, 1.12, -1.68], ["Al", -1.63, 0.97, 2.0], ["Al", -1.61, -2.25, -0.29], ["O", -0.1, 0.05, 2.8], ["Al", 1.15, 2.54, -0.29], ["Al", 1.14, -0.63, -2.51], ["O", -0.16, -2.76, 0.91], ["O", 2.36, 1.61, 0.92], ["O", 2.43, -1.42, -1.3], ["O", -0.25, 0.21, -3.54], ["O", -0.15, 3.27, -1.49]], "+1": [["O", 0.07, -1.63, -1.23], ["O", -0.09, 1.62, 1.24], ["O", -1.54, 0.78, -1.1], ["O", 1.52, -0.79, 1.11], ["La", 1.83, 1.05, -1.49], ["La", -1.85, -1.07, 1.5], ["Al", -1.38, -0.8, -2.23], ["Al", 1.37, 0.79, 2.24], ["Al", -1.38, 2.38, 0.0], ["Al", 1.37, -2.39, 0.01], ["O", 0.09, 2.96, -1.1], ["O", -0.11, -2.97, 1.11], ["O", -0.05, 0.14, -3.27], ["O", 0.04, -0.15, 3.28], ["O", 2.61, 1.68, 1.07], ["O", -2.63, -1.69, -1.06]], "-1": [["O", 1.19, -1.33, 0.32], ["Al", 0.38, 1.64, 1.34], ["O", -0.94, 2.15, 0.0], ["Al", 0.44, -2.04, -1.21], ["La", -2.66, -0.22, -0.03], ["La", 0.34, 1.43, -2.33], ["O", -1.07, -1.17, -2.31], ["O", -1.04, 0.97, 2.49], ["O", 1.62, -0.93, -2.18], ["O", -0.95, -2.74, -0.14], ["O", 1.79, 2.28, 0.16], ["La", 0.26, -1.74, 2.34], ["O", 1.63, 0.72, 2.34], ["La", 3.04, -0.04, 0.0], ["O", -2.22, -1.6, 2.05], ["O", -2.27, 1.37, -2.21]], "-3": [["Al", 1.45, -1.11, 1.25], ["Al", -1.66, 0.69, -1.28], ["La", 1.37, 2.31, -0.04], ["La", 1.25, -1.02, -2.25], ["La", -1.46, 0.69, 2.25], ["O", -0.32, 1.47, -2.4], ["O", 2.82, -0.32, 0.16], ["O", -1.43, -0.99, -2.26], ["O", 1.3, -2.53, -0.08], ["La", -1.34, -2.53, -0.14], ["O", -2.04, -1.35, 1.55], ["O", 1.55, 0.42, 2.42], ["O", -1.73, 2.33, -0.27], ["O", 0.16, -1.9, 2.33], ["O", -3.01, -0.04, -0.23], ["O", -0.07, 2.72, 2.0]]}}}, "notes": {"on all the methods": ["Charges from +5 to −3 were calculated, in a supercell of 80 atoms whose images lie 10.7 Å apart. There, at one mean-value k-point, away from Γ, VASP relaxed 126 defect structures with PBEsol, and then, with r²SCAN, the best at each charge that the defect held. A relaxation stops, often at its first step in the second functional, once it is predicted to gain under 4 meV more in the first or 8 meV in the second (16 after its first step), and that gain is counted. One that runs out of steps may have up to 50 meV left. The size correction (after Kumagai and Oba) uses a static permittivity of 26 to 29 by axis. Of the structures in PBEsol, 68 began from random places, at charges of +5, +4, +3, +2, +1, −1 and −3, and eight of these came to no usable end. Where PBEsol left other forms near the best there, the lowest few were relaxed in r²SCAN too. Last, 18 in PBEsol began from the best structure of a nearby charge. That stage, with its finds carried to nearby charges, lowered the first supercell's own state by 1.29 eV at +5. Since the first supercell's size can decide between close structures, four more of them, at charges of +3, +2 and −1, were relaxed in r²SCAN in a larger one too. No clearly lower state came of that.", "Only its likeliest places and some random ones were calculated, so a lower one may have been missed.", "A guest that takes a host atom's site, and leaves that atom between the others, can count as this defect too, but the search often misses such forms. The values aren't compared with those of the two as separate defects, which may cost less.", "At a charge of +5 it has in effect taken one Al's site in the first supercell, so the atom without a site is the host's.", "At a charge of −1 and −3 it has in effect taken one O's site in the first supercell, so the atom without a site is the host's.", "At a charge of −2 and −3 the larger supercell changed the energy by far more than is usual, so the two cells may have relaxed to different structures, and the energies and levels there are less sure.", "Only the nearest neighbours are listed, so longer bonds may be left out.", "Every value leaves out spin–orbit coupling, which in r²SCAN hardly changes the host's gap.", "The host was relaxed with its symmetry kept. On a coarser k-mesh that both codes took, VASP's gap with the supercell's PAW files differs from our DFT code's in HSE06 by +0.005 eV (+0.1%), and in DD-RSH-CAM by +0.012 eV (+0.2%).", "DD-RSH-CAM's share of exact exchange comes from the electronic permittivity in r²SCAN, and wasn't made self-consistent. Fitted to the screening in the random-phase approximation on r²SCAN's bands, its inverse range is 1.53 Å⁻¹.", "The search can still miss a lower structure. In 91 settled defects of a random sample, twelve further random starting structures at each charge that they held lowered the least energy at some Fermi level by over 0.1 eV in 11, in r²SCAN's first supercell. The median of those falls was 0.4 eV (17% of the gap), and the largest 1.9 eV. Counting unstable charges too, 27 of 424 states fell by over 0.1 eV. This record's values include no such further random structures.", "To scale any error here, 0.1 eV is 1.9% of this crystal's gap in HSE06. The tests and other runs of ours that the methods' notes cite mostly used earlier builds of the programs."], "on r²SCAN": ["Aligned by the mean electrostatic potential, HSE06's valence-band top lies 0.78 eV below r²SCAN's, and its conduction-band bottom 0.14 eV above r²SCAN's, whose gap is 4.39 eV with the supercell's settings. Unless it is said below, a deep level stays put while those edges move, so its depth changes by that edge's shift.", "With r²SCAN, VASP also relaxed the states that are stable or nearly so in a larger supercell, of 200 atoms whose images lie 14.2 Å apart, and corrected them likewise. That changed their energies by +0.06 eV at +5, −0.10 eV at +4, −0.05 eV at +3, 0.00 eV at +2, −0.11 eV at +1, −0.32 eV at 0, −0.48 eV at −1, −0.88 eV at −2 and −0.82 eV at −3. The results include those changes, while the structures and the relaxation that follows a capture are the first cell's. Any other charge takes the change of the nearest one that was repeated. Counting from the valence-band top, the first cell alone gave (+5/+3) at 1.66 eV; (+3/+1) at 2.48 eV; (+1/−1) at 4.14 eV; (−1/−3) at 4.46 eV. A still larger cell might move (+1/−1), (−1/−3) and the formation energy by up to as much again, either way.", "The level (+5/+3) takes more than one electron at once (negative U), and there the charge +4 lies 1.01 eV higher. The level (+3/+1) takes more than one electron at once (negative U), and there the charge +2 lies 0.10 eV higher. The level (+1/−1) takes more than one electron at once (negative U), and there the charge 0 lies 0.67 eV higher with its electron self-trapped (and its self-interaction taken out). The level (−1/−3) takes more than one electron at once (negative U), and there the charge −2 lies 0.47 eV higher.", "At a charge of −3, it has 2 Al at 2.21 Å and 4 La at 2.68 to 2.87 Å, and one O atom has moved 2.9 Å away from it. At a charge of −1, it has 1 O at 1.82 Å and 1 Al at 2.16 Å, and one O atom has moved 1.6 Å away from it. At a charge of +1, it has 4 O at 2.04 Å, and 2 La atoms have moved 0.7 Å away from it. At a charge of +3, it has 4 O at 1.84 to 1.88 Å, and one La atom has moved 1.0 Å away from it. At a charge of +5, it has 6 O at 1.75 to 1.94 Å, and one Al atom has moved 2.3 Å away from it.", "At a charge of +3 the defect can capture an electron from the conduction-band bottom, which frees 2.77 eV. The atoms then move, by 3.5 amu^½ Å in mass-weighted distance, and give 1.62 eV to phonons, so the emission peaks at 1.15 eV. Of that relaxation, 0.40 eV is the correction for the cell's size, mostly for the ions' polarisation beyond it. The motion and its forces are only those within the cell. By the forces that set off that motion, the phonons' mean energy is 56 meV, and so the Huang–Rhys factor is 29. That makes the band 0.71 eV wide at half its height in the cold, and 0.80 eV at 300 K. The two states' parabolas cross 0.20 eV up, which is the classical barrier to capture without light. Any error in HSE06's gap passes into these energies. This capture is at the level (+3/+2), 2.55 eV above the valence-band top and 2.77 eV below the conduction-band bottom. That isn't among the levels above, since the state at a charge of +2 misses being stable by 0.10 eV where it comes nearest. In that state, with one unpaired electron and 56% of the atoms' spin on one As and one La, it has 4 O at 1.94 to 1.99 Å, and one La atom has moved 0.8 Å away from it. Stiff modes rule the phonons' mean energy, so the Huang–Rhys factor is a lower bound. In our tests of an earlier version of this method in GaN, emission peaks were 0.15 to 0.9 eV too low, or 4 to 26% of its gap.", "Much of the conduction-band bottom lies on La, whose 4f levels r²SCAN misplaces, so the defect's levels are less sure than usual. At a charge of +5 the correction for the cell's size is 2.3 eV. It takes the charge as a point, and hasn't been tested here at so high a charge, so what rests on that state is less sure than usual.", "With the Fermi level at the valence-band top, the formation energy is 0.52 eV at a charge of +4 and 10.63 eV at 0. By these runs those charges are never stable.", "With the Fermi level less than 0.42 eV above the valence-band top its energy is below zero, so it would form until it had pushed the Fermi level back.", "The size correction reaches 2.3 eV in the first supercell, so the energy at a charge of +5 is less sure. HSE06 often makes so wide a gap too narrow, by a few tenths of an eV or, in the widest, by over 2 eV, so levels may lie further from one edge or both than is given, and one just inside the true gap may be missed. The edges' error also passes into the formation energies of charged states, and of those with a shallow or localised carrier.", "The chemical potentials rest on energies at 0 K in r²SCAN, by our DFT code, of the elements, the host and any competing phases, each relaxed within its symmetry and searched for lower magnetic states in small cells. Those phases were picked from lists of known and predicted crystals by earlier calculations and learned potentials' estimates, so one may have been missed. Unmeasured cells that seem to be only the host with a little of the guest weren't counted."], "on HSE06": ["Our DFT code then relaxed the perfect cell and ten of the defect's structures in HSE06, on the same lattice. The perfect cell's atoms moved by up to 0.03 Å, which gained 0.03 eV, and the defect's structures were given the same moves beforehand. The valence-band top and the gap of 5.48 eV are HSE06's by our DFT code for the crystal's own cell, whose atoms were relaxed likewise, but on a k-mesh and with its symmetry kept. That widened the gap by 0.16 eV.", "At each structure's end our DFT code searched for a lower electronic state, with the net spin free. The atoms were held in that search, so it can miss a state that is lower only once they have moved. For the states that count it found none more than 0.03 eV lower.", "With r²SCAN, VASP also relaxed the states that are stable or nearly so in a larger supercell, of 200 atoms whose images lie 14.2 Å apart, and corrected them likewise. That changed their energies by +0.06 eV at +5, −0.10 eV at +4, −0.05 eV at +3, 0.00 eV at +2, −0.11 eV at +1, −0.32 eV at 0, −0.48 eV at −1, −0.88 eV at −2 and −0.82 eV at −3. HSE06 wasn't run in that cell, and its energies at those charges are given the same changes. A still larger cell might move a level by up to as much again, either way. Any other charge takes the change of the nearest one that was repeated.", "As the Fermi level rises through the gap, the defect's charge goes from +5 to +3, then +1, then −1, then −3. (+5/+3) lies 1.77 eV above the valence-band top and 3.71 eV below the conduction-band bottom. It takes more than one electron at once (negative U), and there the charge +4 lies 1.28 eV higher. (+3/+1) lies 2.48 eV above the valence-band top and 3.00 eV below the conduction-band bottom. It takes more than one electron at once (negative U), and there the charge +2 lies 0.21 eV higher. (+1/−1) lies 3.97 eV above the valence-band top and 1.51 eV below the conduction-band bottom. It takes more than one electron at once (negative U), and there the charge 0 lies 0.98 eV higher. (−1/−3) lies 4.28 eV above the valence-band top and 1.20 eV below the conduction-band bottom. It takes more than one electron at once (negative U), and there the charge −2 lies 0.60 eV higher.", "Counting from the valence-band top, the study from r²SCAN's energies, in HSE06's gap of 5.32 eV on r²SCAN's structure, has (+5/+3) at 1.60 eV; (+3/+1) at 2.45 eV; (+1/−1) at 3.95 eV; (−1/−3) at 4.29 eV.", "At a charge of −3, it has 2 Al at 2.22 Å and 4 La at 2.67 to 2.88 Å, and one O atom has moved 2.9 Å away from it. At a charge of −1, it has 1 O at 1.79 Å and 1 Al at 2.16 Å, and one O atom has moved 1.6 Å away from it. At a charge of +1, it has 4 O at 2.04 Å, and 2 La atoms have moved 0.7 Å away from it. At a charge of +3, it has 4 O at 1.84 to 1.88 Å, and one La atom has moved 1.0 Å away from it. At a charge of +5, it has 6 O at 1.74 to 1.91 Å, and one Al atom has moved 2.2 Å away from it.", "The defect's own relaxation in HSE06 gained 0.06 eV at +5, 0.07 eV at +4, 0.05 eV at +3, 0.04 eV at +2, 0.04 eV at +1, 0.04 eV at 0, 0.03 eV at −1, 0.05 eV at −2 and 0.05 eV at −3.", "The following capture's numbers are only for information, and aren't settled, since one of its two states isn't counted as stable. At a charge of +3 the defect can capture an electron from the conduction-band bottom, which frees 2.78 eV. The atoms then move, by 3.6 amu^½ Å in mass-weighted distance, and give 1.83 eV to phonons, so the emission peaks at 0.95 eV. Of that relaxation, 0.42 eV is the correction for the cell's size, mostly for the ions' polarisation beyond it. The motion and its forces are only those within the cell. By the forces that set off that motion, the phonons' mean energy is 56 meV, and so the Huang–Rhys factor is 33. That makes the band 0.75 eV wide at half its height in the cold, and 0.85 eV at 300 K. The two states' parabolas cross 0.12 eV up, which is the classical barrier to capture without light. Any error in HSE06's gap passes into these energies. This capture is at the level (+3/+2), 2.69 eV above the valence-band top and 2.78 eV below the conduction-band bottom. That isn't among the levels above, since the state at a charge of +2 misses being stable by 0.21 eV where it comes nearest. In that state, with one unpaired electron and 53% of the atoms' spin on one As and one La, it has 4 O at 1.93 to 1.99 Å, and one La atom has moved 0.8 Å away from it.", "Much of the conduction-band bottom lies on La, whose 4f levels r²SCAN misplaces, so the defect's levels are less sure than usual. At a charge of +5 the correction for the cell's size is 1.0 eV. It takes the charge as a point, and hasn't been tested here at so high a charge, so what rests on that state is less sure than usual.", "HSE06 often makes so wide a gap too narrow, by a few tenths of an eV or, in the widest, by over 2 eV, so levels may lie further from one edge or both than is given, and one just inside the true gap may be missed."], "on DD-RSH-CAM": ["Our DFT code then relaxed the perfect cell and ten of the defect's structures in DD-RSH-CAM, on the same lattice. The perfect cell's atoms moved by up to 0.02 Å, which gained 0.02 eV, and the defect's structures were given the same moves beforehand. The valence-band top and the gap of 6.42 eV are DD-RSH-CAM's by our DFT code for the crystal's own cell, whose atoms were relaxed likewise, but on a k-mesh and with its symmetry kept. That widened the gap by 0.10 eV. DD-RSH-CAM's share of exact exchange falls from 100% at short range to 23% at long range, which is the inverse of the crystal's electronic permittivity, and is half way between at 0.3 Å.", "At each structure's end our DFT code searched for a lower electronic state, with the net spin free. The atoms were held in that search, so it can miss a state that is lower only once they have moved. For the states that count it found none more than 0.03 eV lower.", "With r²SCAN, VASP also relaxed the states that are stable or nearly so in a larger supercell, of 200 atoms whose images lie 14.2 Å apart, and corrected them likewise. That changed their energies by +0.06 eV at +5, −0.10 eV at +4, −0.05 eV at +3, 0.00 eV at +2, −0.11 eV at +1, −0.32 eV at 0, −0.48 eV at −1, −0.88 eV at −2 and −0.82 eV at −3. DD-RSH-CAM wasn't run in that cell, and its energies at those charges are given the same changes. A still larger cell might move a level by up to as much again, either way. Any other charge takes the change of the nearest one that was repeated.", "As the Fermi level rises through the gap, the defect's charge goes from +5 to +3, then +1, then −1, then −3. (+5/+3) lies 2.65 eV above the valence-band top and 3.77 eV below the conduction-band bottom. It takes more than one electron at once (negative U), and there the charge +4 lies 1.39 eV higher. (+3/+1) lies 3.25 eV above the valence-band top and 3.17 eV below the conduction-band bottom. It takes more than one electron at once (negative U), and there the charge +2 lies 0.23 eV higher. (+1/−1) lies 4.66 eV above the valence-band top and 1.76 eV below the conduction-band bottom. It takes more than one electron at once (negative U), and there the charge 0 lies 0.97 eV higher. (−1/−3) lies 5.06 eV above the valence-band top and 1.36 eV below the conduction-band bottom. It takes more than one electron at once (negative U), and there the charge −2 lies 0.56 eV higher.", "Counting from the valence-band top, the study from r²SCAN's energies, in HSE06's gap of 5.3 eV, has (+5/+3) at 1.60 eV; (+3/+1) at 2.45 eV; (+1/−1) at 3.95 eV; (−1/−3) at 4.29 eV. That puts (+5/+3) 3.72 eV, (+3/+1) 2.87 eV, (+1/−1) 1.36 eV and (−1/−3) 1.03 eV below HSE06's conduction-band bottom.", "At a charge of −3, it has 2 Al at 2.22 Å and 4 La at 2.68 to 2.89 Å, and one O atom has moved 2.9 Å away from it. At a charge of −1, it has 1 O at 1.78 Å and 1 Al at 2.17 Å, and one O atom has moved 1.5 Å away from it. At a charge of +1, it has 4 O at 2.03 Å, and 2 La atoms have moved 0.7 Å away from it. At a charge of +3, it has 4 O at 1.82 to 1.85 Å, and one La atom has moved 1.0 Å away from it. At a charge of +5, it has 6 O at 1.74 to 1.90 Å, and one Al atom has moved 2.2 Å away from it.", "The defect's own relaxation in DD-RSH-CAM gained 0.12 eV at +5, 0.11 eV at +4, 0.08 eV at +3, 0.05 eV at +2, 0.04 eV at +1, 0.05 eV at 0, 0.05 eV at −1, 0.13 eV at −2 and 0.08 eV at −3.", "The following capture's numbers are only for information, and aren't settled, since one of its two states isn't counted as stable. At a charge of +2 the defect can capture an electron from the conduction-band bottom, which frees 3.40 eV. Of that relaxation, 0.42 eV is the correction for the cell's size, mostly for the ions' polarisation beyond it. The motion and its forces are only those within the cell. By the forces that set off that motion, the phonons' mean energy is 61 meV, and so the Huang–Rhys factor is 23. That makes the band 0.70 eV wide at half its height in the cold, and 0.76 eV at 300 K. The two states' parabolas cross 0.69 eV up, which is the classical barrier to capture without light. Any error in DD-RSH-CAM's gap passes into these energies. This capture is at the level (+2/+1), 3.02 eV above the valence-band top and 3.40 eV below the conduction-band bottom. That isn't among the levels above, since the state at a charge of +2 misses being stable by 0.23 eV where it comes nearest. In that state, with one unpaired electron and 53% of the atoms' spin on one As and one La, it has 4 O at 1.91 to 1.97 Å, and one La atom has moved 0.9 Å away from it.", "Much of the conduction-band bottom lies on La, whose 4f levels r²SCAN misplaces, so the defect's levels are less sure than usual. At a charge of +5 the correction for the cell's size is 1.0 eV. It takes the charge as a point, and hasn't been tested here at so high a charge, so what rests on that state is less sure than usual.", "In our tests on oxides of Zn, Cd or main-group metals, DD-RSH-CAM's gap was usually wider than the measured one, in nine of them by 0.7 eV on average. So this gap may be too wide, and levels may lie nearer one edge or both than is given."]}, "run_times": ["HSE06 single point, with a search for lower states, in our DFT code, 2 runs (80 to 81 atoms): 240 to 332 s each on 8 vCPUs (AMD EPYC).", "HSE06 relaxation, with a search for lower states, in our DFT code, 11 runs (80 to 81 atoms): 300 to 1,522 s each on 8 vCPUs (AMD EPYC, Intel Xeon).", "HSE06 band edges of the host in our DFT code (10 atoms): 9 s on 16 vCPUs (AMD EPYC).", "HSE06 relaxation of the host's own cell in our DFT code (10 atoms): 35 s on 8 vCPUs (Intel Xeon).", "HSE06 band edges of the host in our DFT code (10 atoms): 36 s on 8 vCPUs (Intel Xeon).", "DD-RSH-CAM single point, with a search for lower states, in our DFT code, 2 runs (80 to 81 atoms): 191 to 349 s each on 8 vCPUs (AMD EPYC, Intel Xeon).", "DD-RSH-CAM relaxation, with a search for lower states, in our DFT code, 12 runs (80 to 81 atoms): 354 to 3,191 s each on 8 vCPUs (AMD EPYC, Intel Xeon).", "DD-RSH-CAM band edges of the host in our DFT code (10 atoms): 19 s on 16 vCPUs (AMD EPYC).", "DD-RSH-CAM relaxation of the host's own cell in our DFT code (10 atoms): 54 s on 8 vCPUs (Intel Xeon).", "DD-RSH-CAM band edges of the host in our DFT code (10 atoms): 38 s on 8 vCPUs (AMD EPYC).", "HSE06 single point of a reference in our DFT code (2 atoms): 57 s on 8 vCPUs (AMD EPYC).", "r²SCAN single point, with a search for lower states, in our DFT code, 6 runs (80 to 81 atoms): 42 to 97 s each on 8 vCPUs (AMD EPYC, Intel Xeon).", "r²SCAN single point of a reference in our DFT code (2 atoms): 6 s on 8 vCPUs (AMD EPYC).", "G₀W₀ of the host in our DFT code (10 atoms): 23 s on 16 vCPUs (Intel Xeon).", "G₀W₀ of a doped supercell in our DFT code, 3 runs (81 atoms): 58 to 223 s each on 16 vCPUs (AMD EPYC, Intel Xeon)."]}